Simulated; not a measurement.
{"formula": "Hf(AsO4)F", "space_group": "C2/m", "property": "Seebeck coefficient against doping and temperature", "of": {"carriers": "holes"}, "method": {"name": "Boltzmann equation at a constant relaxation time, on HSE06's bands with spin–orbit coupling, as our own script fitted them to its levels and r²SCAN's", "program": "The DFT code and BoltzTraP2 26.3.1", "known_error": "In our only tests with gaps over 1 eV in r²SCAN, on three oxides and TiCoSb, whose gaps reach 2.2 eV, it fell short of all 14 measured coefficients, typically by a third."}, "notes": ["BoltzTraP2 interpolated the bands from 205 k-points that symmetry leaves distinct, and misses further points near the edges by about 1 meV.", "Each mass is that of one parabolic band with as many holes and the same conductivity or Seebeck coefficient.", "The values without an axis are for grains of all orientations side by side. In so low a symmetry the axes are the conductivity's principal ones, which are found anew at each doping and temperature.", "While one sign of carrier conducts, the coefficient depends on how the relaxation time changes with energy, and not on its length. The second set of values has scattering in proportion to the density of states, which in doped crystals missed measurements by more, nearly always falling short, and sometimes had the wrong sign.", "Doping only moves the Fermi level in the static crystal's bands, which is crude at 10²¹ per cm³. Phonon drag and polarons are left out, and whether the crystal can be so doped or so heated isn't calculated.", "The remaining notes are on the crystal's structure and ground state.", "The gap in r²SCAN is typically 20 to 30% too narrow, by our tests."], "caution": "Some of these results are doubtful; see the notes after them.", "structure": {"cell": {"a": 8.796, "b": 6.658, "c": 6.416, "beta": 107.49}, "sites": [["Hf", "4i", 0.2153, 0, 0.1179], ["As", "4i", 0.3503, 0, 0.7064], ["O", "4i", 0.2308, 0, 0.4533], ["O", "4i", 0.4565, 0, 0.2644], ["O", "8j", 0.1962, 0.3142, 0.1401], ["F", "4i", 0.0239, 0, 0.8335]], "relaxed_in": "r²SCAN", "starting_structure": "a calculated one from the Alexandria database"}, "values": {"net_doping_per_cm3": [1e+18, 1e+19, 1e+20, 1e+21], "seebeck_coefficient_microvolt_per_K": {"300 K": [786, 588, 389, 190], "600 K": [838, 640, 441, 243], "900 K": [874, 676, 478, 280]}, "seebeck_coefficient_with_scattering_by_density_of_states_microvolt_per_K": {"300 K": [774, 575, 377, 183], "600 K": [829, 631, 432, 234], "900 K": [867, 669, 470, 272]}, "seebeck_coefficient_by_axis_microvolt_per_K": {"best conducting": {"300 K": [788, 589, 391, 192], "600 K": [834, 635, 437, 237], "900 K": [859, 661, 462, 263]}, "second": {"300 K": [780, 582, 383, 184], "600 K": [838, 640, 442, 244], "900 K": [885, 687, 489, 292]}, "third": {"300 K": [785, 587, 388, 188], "600 K": [860, 662, 464, 268], "900 K": [921, 723, 525, 330]}}, "conductivity_over_relaxation_time_1e18_per_ohm_m_s": {"300 K": [0.0044, 0.044, 0.44, 4.1], "600 K": [0.0032, 0.032, 0.32, 3.0], "900 K": [0.0025, 0.025, 0.25, 2.4]}, "conductivity_over_relaxation_time_by_axis_1e18_per_ohm_m_s": {"best conducting": {"300 K": [0.0091, 0.091, 0.9, 8.5], "600 K": [0.0065, 0.065, 0.65, 6.2], "900 K": [0.0049, 0.049, 0.49, 4.7]}, "second": {"300 K": [0.0025, 0.025, 0.25, 2.3], "600 K": [0.0018, 0.018, 0.18, 1.7], "900 K": [0.0014, 0.014, 0.14, 1.4]}, "third": {"300 K": [0.0017, 0.017, 0.17, 1.6], "600 K": [0.0013, 0.013, 0.13, 1.3], "900 K": [0.0012, 0.012, 0.12, 1.2]}}, "fermi_level_below_the_valence_band_top_eV": {"300 K": [-0.19, -0.13, -0.07, 0.0], "600 K": [-0.42, -0.3, -0.18, -0.05], "900 K": [-0.67, -0.49, -0.31, -0.12]}, "conductivity_mass_in_electron_masses": {"300 K": [6.4, 6.4, 6.4, 6.8], "600 K": [8.8, 8.8, 8.9, 9.3], "900 K": [11, 11, 11, 12]}, "seebeck_mass_in_electron_masses": {"300 K": [9.6, 9.6, 9.5, 8.8], "600 K": [7.2, 7.2, 7.2, 6.9], "900 K": [6.4, 6.4, 6.3, 6.2]}, "highest_power_factor_over_relaxation_time_1e10_W_per_m_K2_s": {"300 K": 15, "600 K": 18, "900 K": 19}, "doping_at_that_power_factor_per_cm3": {"300 K": 1e+21, "600 K": 1e+21, "900 K": 1e+21}, "seebeck_coefficient_at_that_power_factor_microvolt_per_K": {"300 K": 190, "600 K": 243, "900 K": 280}, "gap_of_these_bands_eV": 6.8}, "ground_state": {"method": "r²SCAN", "program": "dft", "energy_above_hull_meV_per_atom": 0, "magnetic_order": "none"}, "notes_on_the_results": {"notes": ["The holes are so heavy that they may hop rather than move in bands, which the calculation assumes.", "The bands are r²SCAN's, corrected by a fit to HSE06's own levels at 40 k-points. Near the edges the fit misses a point that is left out of it by about 8 meV, on average.", "The bands have a gap of 6.80 eV, against a gap of 5.49 eV in r²SCAN with spin–orbit coupling.", "Within 0.3 eV of their top, the valence bands have maxima at a point near k = (0.35, 0.63, −0.15) (2 valleys), at Γ (one valley, 0.09 eV lower), at a point near k = (0.15, 0.04, 0.1) (2 valleys, 0.17 eV lower), at Γ (one valley, 0.28 eV lower) and further off at other points. Here k is in the reciprocal axes of the conventional cell. Valleys with a barrier of under 15 meV between them count as one.", "The highest power factor is sought among the dopings of 10¹⁷ to 10²¹ per cm³ that give the coefficient the carriers' own sign, and leave the Fermi level within 0.5 eV of the gap. At 300, 600 and 900 K it is still rising at one of those limits."]}, "run_times": {"this_property": ["r²SCAN+SOC single point with band energies, 6 runs (14 atoms, 48 k-points): from 6 s (bands at 5 k-points) to 27 s (bands at 72 k-points) on 16 vCPUs, summing to 97 s.", "Gaussian-process model of a hybrid's correction to the bands, 3 runs: 1 to 2 s each on 4 vCPUs (AMD EPYC), summing to 5 s.", "HSE06+SOC single point with band energies, 2 runs (14 atoms, 3×3×3 k-mesh, light settings): 58 s (bands at 18 k-points) and 77 s (bands at 12 k-points) on 16 vCPUs (AMD EPYC).", "BoltzTraP2, band interpolation and Boltzmann transport (14 atoms, 14 bands, 205 irreducible k-points): 8 s on 4 vCPUs (AMD EPYC).", "BoltzTraP2, band interpolation and search for valleys (14 atoms, 14 bands, 205 irreducible k-points): 3 s on 4 vCPUs (AMD EPYC).", "Together these used 63 vCPU-minutes."]}}